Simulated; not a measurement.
{"formula": "FrNa2P", "space_group": "Pmmn", "property": "refractive index and optical absorption", "method": {"name": "r²SCAN+rVV10 by independent particles, moved to HSE06's gap, without excitons, local fields, phonons or spin–orbit coupling", "program": "dft", "known_error": "In our tests on 54 crystals with direct gaps over 1.2 eV, it missed the refractive index measured below the gap by 3% on average, while Abbe numbers were about a quarter too high, and absorption near the edge was often only half the measured."}, "notes": ["The remaining notes are on the crystal's structure and ground state.", "Nearly all the compounds of Fr from which the hull is built are copies of like elements' compounds, so a missing competing phase is likelier than usual."], "caution": "Some of these results are doubtful; see the notes after them.", "structure": {"origin_choice": 2, "cell": {"a": 4.947, "b": 6.997, "c": 7.38}, "sites": [["Fr", "2a", 0.25, 0.25, 0.0742], ["Na", "4e", 0.25, 0.0379, 0.6031], ["P", "2b", 0.25, 0.75, 0.3198]], "relaxed_in": "r²SCAN+rVV10", "starting_structure": "a guess, made by putting other elements into another crystal's structure, with its cell estimated from like compounds, by learned potentials and a fit to DFT's volumes"}, "values": {"refractive_index_at_long_wavelengths": 2.64, "electronic_permittivity": 6.98, "refractive_index_at_589_nm": 2.96, "refractive_index_at_589_nm_by_polarisation": {"along a": 2.83, "along b": 2.78, "along c": 3.26}, "birefringence_at_long_wavelengths": 0.236, "birefringence_at_589_nm": 0.476, "abbe_number": null, "onset_of_direct_absorption_at_1_per_μm_eV": 0.94, "onset_above_band_gap_eV": 0.3, "onset_of_direct_absorption_at_10_per_μm_eV": 1.99, "direct_absorption_at_589_nm_per_μm": 12, "efficiency_of_an_ideal_solar_cell_0.5_μm_thick_by_direct_absorption_percent": 17.8}, "ground_state": {"method": "r²SCAN+rVV10", "program": "dft", "energy_above_hull_meV_per_atom": 3, "magnetic_order": "none"}, "notes_on_the_results": {"notes": ["Every transition is moved up by 0.22 eV, which makes the least direct gap 0.74 eV, as in HSE06. The band gap in HSE06 is 0.65 eV, and without phonons nothing is absorbed between the two.", "The transition across r²SCAN+rVV10's least direct gap, at Γ, is allowed: its Kane energy 2|p|²/m is 1.19 eV, as a mean over polarisations (3.6 along a, 0.00 along b and 0.00 along c).", "Some polarisation reaches 1 per μm at 0.76 eV, and at 1.10 eV all of them do, a spread of 0.33 eV. By axis, it is first reached at 0.76 eV along a, 1.10 eV along b and 0.98 eV along c.", "Up to 8 eV, the mean ε₂, smoothed by 0.1 eV, has peaks of 9.2 at 3.3 eV and 4.4 at 5.2 eV.", "Light of 589 nm lies above the direct gap, so the index there is the real part of a complex one, which we haven't tested and which can change fast with the wavelength. The mean index rises by 0.3178 from 656 to 486 nm, for an Abbe number of 6.2, which doesn't count, since the crystal absorbs at or near those wavelengths.", "Sunlight (AM1.5G) offers 61.1 mA/cm² above the band gap of 0.65 eV, of which a film 500 nm thick on a mirror, with no reflection at its front, absorbs 52.5 by direct transitions. With only the radiative loss of a perfect absorber with that gap, a film's efficiency would be 17.8%.", "The onsets share the error of HSE06's gap. In our tests on 27 semiconductors to which it gave under 1 eV, HSE06 missed the measured gap by 0.2 eV on average.", "The remaining notes are on the crystal's structure and ground state.", "In r²SCAN+rVV10, a gap as narrow as this crystal's is often half the real one, or less."]}, "run_times": {"this_property": ["HSE06 single point with band energies (8 atoms, 64 k-points, bands at 2 k-points): 43 s on 16 vCPUs (Intel Xeon).", "r²SCAN+rVV10 single point with independent-particle optics, 2 runs (8 atoms, 128 k-points): 28 s (1 k-point for the optics, 14 empty bands) and 3.9 min (45 empty bands, k·p interpolation between the k-points) on 4 vCPUs (Intel Xeon).", "Together these used 29 vCPU-minutes."]}}